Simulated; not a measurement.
{"formula": "GdCo4B", "space_group": "P6/mmm", "property": "optical response and colour of a metal", "method": {"name": "r²SCAN", "program": "dft", "known_error": "In our tests on 21 metals, its reflectance near 633 nm missed the measured one by 4 percentage points in the median, but by 19 to 28 in copper, TiN and AuAl₂, and in an earlier test by 38 in VN."}, "notes": ["The spectrum is that of independent particles, without local fields or spin–orbit coupling. The free electrons' damping isn't calculated, but taken as 0.1 eV. The transitions between bands are smeared by 0.1 eV, and their lifetimes, which would smooth peaks and dips, are left out.", "A reflectance is a flat surface's at normal incidence, and the colour is that of its mirror reflection in daylight. They and ε are means over polarisations. The film is free-standing and has that mean ε, and the sunlight is AM1.5G. The sphere is far smaller than the wavelength, and a value for a range is a mean over photon energy.", "The lowest plasmon is taken as the first energy at which ε₁ rises through zero with an ε₂ under 2, or under 5 if that zero is sharp. The strongest peak of energy loss can lie far higher. Over 8 eV ε₁ often grazes zero, so the plasmon can be many eV wide, and another zero could have counted. Its energy hasn't been tested against measurement.", "The remaining notes are on the crystal's structure and ground state.", "r²SCAN puts the magnetic metals Cr, Fe and Co too low in energy beside many of their compounds, so one that has been made can seem unstable, most of all where that element is among its competing phases.", "r²SCAN can give a metal moments that are too large, or that the real one lacks, and can choose the wrong order."], "caution": "Some of these results are doubtful; see the notes after them.", "structure": {"cell": {"a": 5.047, "c": 6.766}, "sites": [["Gd", "1a", 0, 0, 0], ["Gd", "1b", 0, 0, 0.5], ["Co", "2c", "1/3", "2/3", 0], ["Co", "6i", 0.5, 0, 0.286], ["B", "2d", "1/3", "2/3", 0.5]], "relaxed_in": "r²SCAN", "starting_structure": "a calculated one from the Materials Project"}, "values": {"unscreened_plasma_energy_of_free_electrons_eV": 3.12, "least_unscreened_plasma_energy_over_polarisations_eV": 2.59, "polarisation_of_plasmon_and_onset": "along c", "lowest_plasmon_eV": 15.3, "interband_onset_eV": null, "reflectance_percent": {"450 nm": 54, "550 nm": 56, "633 nm": 59, "650 nm": 59}, "permittivity_at_633_nm": {"ε1": -2.4, "ε2": 24}, "interband_ε2": {"0.5 eV": 84, "0.75 eV": 53, "1 eV": 42, "1.25 eV": 32, "1.5 eV": 28, "2 eV": 23, "3 eV": 15, "5 eV": 7.5}, "plasmonic_quality_−ε1/ε2_at_633_nm": 0.1, "colour_CIELAB": {"L*": 80, "a*": 0, "b*": 2, "C*": 2}, "sunlight_absorbed_by_an_opaque_piece_percent": 40, "daylight_through_a_10_nm_film_percent": 21, "width_of_hyperbolic_range_eV": 0.0, "absorption_of_a_small_sphere_in_water_um2_per_um3": {"400 to 700 nm": 14, "700 to 1350 nm": 4.6}, "mean_interband_ε2_from_800_to_2500_nm": 44}, "ground_state": {"method": "r²SCAN", "program": "dft", "energy_above_hull_meV_per_atom": 44, "magnetic_order": "ferrimagnetic"}, "notes_on_the_results": {"notes": ["The free electrons' plasma energy is 3.12 eV (2.6 across c and 3.9 along c). The plasmon is given for light polarised along c, where the crystal conducts best. That polarisation's ε₁ first rises through zero at 9.23 eV, but with an ε₂ of 2.2 that is too damped to count as a plasmon. With such a loss a zero counts only if its width is under a fifth of its energy, and this one's width is 2.04 eV. The lowest zero that is sharp, or has little loss, is the plasmon at 15.30 eV.", "For light polarised along c, the ε₂ of the transitions between bands is already over 1 at 0.3 eV, the lowest energy that is looked at, so no onset is given. A clear window, in which it stays under 1 just above the plasmon, is looked for only where the plasmon lies under 5 eV.", "The absorption of a small sphere of it in water has no strong, clear peak between 0.5 and 5 eV, but rises to 67 μm² per μm³ by 5 eV. The sphere's plasmon needs ε₁ near −3.5 and a small ε₂.", "From 1.24 eV to 1.95 eV, ε₁ is negative for one polarisation and positive for another, and that is the widest of several such stretches. But to count as hyperbolic it has to be larger in size than ε₂ in both, and no such range is 0.05 eV wide. Within that stretch it comes nearest at 1.76 eV, where ε is 2.4 + 27i across c and −6.5 + 27i along c.", "These are the figures of the magnetic order that is given, and can change much with that order. The plasma energy and colour can be far off if the moments are false. Its magnetic order, with its orbitals, has less symmetry than the structure, and so adds to any difference between polarisations. Domains, or warmth, would average that part out. r²SCAN misplaces the f levels of Gd, so the transitions from or to them are unreliable.", "The remaining notes are on the crystal's structure and ground state.", "In its magnetic order, a distortion strains the crystal by up to 1.3% and shifts atoms by up to 0.03 Å, which is averaged out in the structure that is given."]}, "run_times": {"this_property": ["r²SCAN single point with independent-particle optics (12 atoms, 576 k-points, 112 empty bands, spin-polarised): 38 min on 16 vCPUs (AMD EPYC)."]}}